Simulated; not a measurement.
{"formula": "Zr2SnC", "space_group": "P6_3/mmc", "property": "relaxed structure and ground state", "method": {"name": "rev-vdW-DF2", "program": "VASP 6.6.1", "in_general": "The crystal is relaxed with density functional theory in VASP, a plane-wave PAW code, using rev-vdW-DF2, a nonlocal van der Waals functional, with spin. DFT starts from a learned potential's guess (PET-MAD or PET-OMat) where that lies near the starting structure, and from the starting structure too where the guess goes far. A few collinear magnetic orders are tried wherever a moment survives, and the relaxation keeps the starting symmetry unless such an order lowers it. All this is at 0 K, for perfectly ordered crystals, without zero-point energy, spin–orbit coupling or a Hubbard U. VASP gives the energies, forces and stresses, and our own optimiser moves the atoms and the cell, with the stress corrected for the finite cutoff."}, "values": {"volume_Å3_per_atom": 17.91, "density_g_per_cm3": 7.26, "formation_energy_eV_per_atom": -0.87, "band_gap_eV": 0.0, "magnetic_order": "none"}, "structure": {"cell": {"a": 3.368, "c": 14.584}, "sites": [["Zr", "4f", "1/3", "2/3", 0.5854], ["Sn", "2c", "1/3", "2/3", 0.25], ["C", "2a", 0, 0, 0]], "relaxed_in": "rev-vdW-DF2", "starting_structure": "a calculated one from the Materials Project", "before_relaxation": {"space_group": "P6_3/mmc", "cell": {"a": 3.377, "c": 14.655}, "sites": [["Zr", "4f", "1/3", "2/3", 0.5849], ["Sn", "2c", "1/3", "2/3", 0.25], ["C", "2a", 0, 0, 0]]}}, "notes_on_the_results": {"notes": ["Relaxed Zr₂SnC: space group P6_3/mmc, 8 atoms in the primitive cell, 17.91 Å³ per atom, 7.26 g/cm³", "Neighbours: Zr has 3 C at 2.31 Å, 3 Sn at 3.09 Å and 9 Zr (3 at 3.16 and 6 at 3.37 Å). Sn has 6 Zr at 3.09 Å and 6 Sn at 3.37 Å [anticuboctahedron]. C has 6 Zr at 2.31 Å [CZr₆ octahedron, angles 86 to 94°].", "Formation energy: −0.870 eV per atom, from hcp Zr (space group P6_3/mmc), grey Sn (space group Fd-3m) and graphite (space group P6_3/mmc).", "Magnetism: no moments. No lower state came from starting with parallel spins.", "Band gap (rev-vdW-DF2): none, so it is a metal. The density of states at the Fermi level, averaged over about 0.1 eV, is 0.41 per eV per atom."]}, "run_times": {"this_calculation": ["VASP, rev-vdW-DF2 single point, 4 runs (8 atoms): from 42 s (300 k-points, light settings) to 2.4 min (54 k-points, spin-polarised, light settings) on 16 vCPUs (AMD EPYC), summing to 5.4 min.", "The learned potential PET-OMat, finite-difference Hessian to precondition DFT's relaxation, 2 runs (8 atoms): 8 to 10 s each on 4 vCPUs (AMD EPYC).", "VASP, rev-vdW-DF2 relaxation, 2 runs (8 atoms, 4 steps): 2.8 min (162 k-points) and 3.1 min (432 k-points) on 16 vCPUs (Intel Xeon).", "VASP, rev-vdW-DF2 single point with band energies (8 atoms, 432 k-points, bands at 96 k-points): 3.6 min on 16 vCPUs (AMD EPYC).", "Together these used 4.0 vCPU-hours."]}}